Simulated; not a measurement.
{"formula": "Ta6Mo5Pt", "space_group": "Immm", "property": "plasma frequency and Fermi velocity", "method": {"name": "r²SCAN", "program": "The DFT code and BoltzTraP2 26.3.1", "known_error": "In our tests on 28 metals, its plasma frequencies missed the measured ones by 13% in the median and were mostly too high, most of all in the magnets Fe and FeSn, at 1.7 and 2.6 times the measured."}, "notes": ["BoltzTraP2 interpolated the bands from 1178 irreducible k-points. The sums over the Fermi surface are at 300 K, without spin–orbit coupling. The plasma frequency is Drude's, unscreened. All electrons are taken to have one mean free path λ, which isn't calculated. Correlations that make electrons heavier are left out."], "structure": {"cell": {"a": 4.549, "b": 6.421, "c": 13.636}, "sites": [["Ta", "4g", 0, 0.2422, 0], ["Ta", "8l", 0, 0.254, 0.3308], ["Mo", "2b", 0, 0.5, 0.5], ["Mo", "4i", 0, 0, 0.1672], ["Mo", "4j", 0.5, 0, 0.3371], ["Pt", "2c", 0.5, 0.5, 0]], "relaxed_in": "r²SCAN", "starting_structure": "a calculated one from the Alexandria database"}, "values": {"plasma_frequency_eV": 4.47, "rms_fermi_velocity_1e5_m_per_s": 5.31, "resistivity_times_mean_free_path_1e-16_ohm_m2": 14.2, "lowest_plasma_frequency_eV": 4.23, "highest_plasma_frequency_eV": 4.86, "resistivity_times_mean_free_path_along_best_axis_1e-16_ohm_m2": 12.5, "resistivity_times_mean_free_path_along_worst_axis_1e-16_ohm_m2": 15.7}, "ground_state": {"method": "r²SCAN", "program": "dft", "energy_above_hull_meV_per_atom": 0, "magnetic_order": "none"}, "notes_on_the_results": {"notes": ["The plasma frequency is 4.86 eV along b, 4.29 along a and 4.23 along c, with a root mean square of 4.47. On their own k-mesh, these sums have 0.45 states per eV and atom at the Fermi level.", "The resistivity times λ is 12.5 × 10⁻¹⁶ Ω m² along b, 14.6 along a and 15.7 along c, with a harmonic mean of 14.2."]}, "run_times": {"this_property": ["r²SCAN single point with band energies, 8 runs (12 atoms, 240 k-points): from 10 s (bands at 77 k-points) to 34 s (bands at 320 k-points) on 16 vCPUs (AMD EPYC), summing to 2.8 min.", "BoltzTraP2, band interpolation and Boltzmann transport, 4 runs (12 atoms, 9 bands): from 5 s (77 irreducible k-points) to 16 s (1,178 irreducible k-points) on 4 vCPUs (AMD EPYC), summing to 37 s.", "Together these used 47 vCPU-minutes."]}}